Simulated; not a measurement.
{"what": "Modifying a surface, as before an etch: added O, on bare Rh(100)", "coverage": "16 O atoms in the cell, which is 13.9 per nm², or 1 for each (1×1) cell of the unreconstructed face", "series": "The coverage changes, through 1, 4, 8, 12, 16, 24 and 32 in the cell.", "method": "Plane-wave PAW DFT in our DFT code, with a smooth cutoff centred on 570 eV, a Γ-centred 3×3 mesh, a dipole correction, and Gaussian smearing of 0.2 eV, extrapolated to zero. Slabs and gases were relaxed in r²SCAN+rVV10. RPBE and rev-vdW-DF2 are single points on the r²SCAN+rVV10 structures and lattice, and of those only rev-vdW-DF2 has dispersion. The cell keeps the untreated lattice, so a modified layer can be strained. Energies have no zero-point, thermal or spin–orbit terms, and none is a barrier. Each slab's energy had a search for lower electronic states, spin-polarised ones included. Each gas is the lowest of a few shapes, in each functional's own lowest spin, which needn't be the measured ground state.", "starting_surface": "Rh₈₀, over 114.8 Å². The slab was cut from the bulk crystal, with 5 atomic layers. The lowest 2 are held at the bulk's places.", "search": "Basin hopping with short anneals, on the learned potentials PET-MAD-XS and PET-MAD-S (1.6), which have no spin, tried 38,977 structures, with the added atoms on the surface, in its bonds and beneath it. From the lowest, 400 more were tried on another learned potential. The lowest structures on like materials, at a lower coverage (repeated at other sites) and with other added elements were also tried here, first on a learned potential. The surface's own atoms could move, but none was added or lost. A structure didn't count if a molecule had come off, if two like added atoms had bonded, if one lay among the held atoms, or if it stood over 6 Å above the starting top. DFT calculated 20 of them and relaxed 3, with PET-MAD-S choosing the optimiser's steps. DFT ranked them without spin, apart from the few that had a search for lower states, and then tried 16 of the others again with spin. The lowest in this cell needn't be the real surface's form, nor one that it can reach.", "known_errors": "This kind's check against measurements passed for structures, and missed for energies and levels. In r²SCAN+rVV10, 25 bond lengths of adatoms on metals, Si and Ge were off by a mean 1.3% (0.03 Å), and the commonest site was right in all 30 layers, though for I on Ni(100) the lowest structure was a rebuilt one, and not the measured overlayer. It overbound H, O, Cl and I on metals by a mean 12% of the bond to the free atom (0.41 eV in 14 cases, against a mark of 8%), and by 28% in the four with a halogen. On those 14, rev-vdW-DF2 erred by 12% and RPBE by 5%. They take the lowest calculated coverage, which can be below the measured one. In r²SCAN+rVV10, eight changes of a work function, ionisation energy or electron affinity were off by a mean 38% (0.51 eV, against a mark of 25%), and 11 of 12 measured signs were right. The largest error was 87% (2.6 eV), for O on diamond, where the search found a rebuilt layer that the real surface needn't have. Against nine measured enthalpies of reactions among main-group gases, the bare electronic energies were off by a mean 2% (0.16 eV) in r²SCAN+rVV10, 8% in RPBE, 5% in rev-vdW-DF2 and 2% in HSE06. Against four of tungsten's fluorides, which also lack spin–orbit coupling, r²SCAN+rVV10 overbound by a mean 7% (0.9 eV). Removal energies haven't been checked against measurements, and aren't etch rates. They can jump by several eV between coverages, with how well the hole heals. Of about 1,600 whose remaining atoms another calculation also reached, a fifth were over 10% lower with the rest in its lowest known form. RPBE's removal energies can be far below the others'. In one test each on Si, TiN and HfO₂, relaxing the slabs in RPBE at its own volume raised them by 1, 5 and 19% (up to 0.65 eV), which closed under a fifth of that difference. A second search, twice as hard and from another seed, ended over 0.05 eV a cell above or below the first in 3 of 78 plain overlayers, and in 33 of 76 rebuilt layers. Those 33 differed by a median 3% of the mean reaction energy (0.04 eV), and four by over 10%. On the same structures and one k-point, VASP differed from our DFT code by a mean 0.7% in both 173 reaction energies (0.01 eV) and 100 removal energies (0.03 eV). Lower structures can still have been missed. A rebuilt layer's shift of levels depends on the structure that its search ended in, which all the methods share. In 76 such layers a second search moved it by a mean 22% (0.24 eV) in r²SCAN+rVV10, and by up to 2 eV, with a change of sign. It moved 78 plain overlayers' shifts by a mean 4%, and seven of those by 0.05 to 0.5 eV.", "doubts": ["Some of these results are doubtful; see the notes after them."], "lowest_structure_in_r²SCAN+rVV10": "Back bonds broken in the cell: 16. Added atoms that lie beneath a neighbour: 0. Atoms other than H, N, O, S and halogens that lie over 1.2 Å from the starting places that they best match: 8 Rh (up to 1.4 Å). With so many moved, another matching of the atoms could give far fewer broken and new bonds. New bonds among the surface's own atoms: 8 Rh–Rh.", "reaction_energies_eV (negative is downhill)": [{"reaction": "1/2 O₂(g) → O(surface)", "mean_from_the_starting_surface": {"r²SCAN+rVV10": -1.79, "RPBE": -1.18, "rev-vdW-DF2": -1.67}, "methods_on_its_sign": "they agree", "mean_from_12_to_16_in_the_cell": {"r²SCAN+rVV10": -1.32, "RPBE": -0.72, "rev-vdW-DF2": -1.23}}, {"reaction": "O(g) → O(surface)", "mean_from_the_starting_surface": {"r²SCAN+rVV10": -4.62, "RPBE": -4.07, "rev-vdW-DF2": -4.76}, "methods_on_its_sign": "they agree"}, {"reaction": "H₂O(g) → O(surface) + H₂(g)", "mean_from_the_starting_surface": {"r²SCAN+rVV10": 0.69, "RPBE": 1.18, "rev-vdW-DF2": 0.75}, "methods_on_its_sign": "they agree"}], "taking_off_an_atom": {"about": "The energy to take one atom of the surface into the gas, alone or with ligands from within 5 Å. PET-MAD-S ranked up to 12 unlike atoms that have enough within that reach, mostly with only their own and the nearest others, and DFT relaxed what the easiest of those left behind. That had no further search, so each value is an upper bound on its reaction's energy in this cell. A lone atom was taken from a modified site. Bonds and moves are net changes, since a like atom can drop into the hole. Only these products were tried.", "from_this_surface": [{"leaves_as": "Rh(g)", "its_unpaired_electrons_in_r²SCAN+rVV10": 3, "energy_eV": {"r²SCAN+rVV10": 8.04, "RPBE": 6.56, "rev-vdW-DF2": 8.03}, "methods_on_the_sign": "they agree", "bonds_cut": {"Rh–Rh": 6, "Rh–O": 3}, "atoms_tried": 2, "largest_move_of_the_rest_Å": 0.24, "doubts": ["Some of these results are doubtful; see the notes after them."], "notes_on_the_results": {"doubts": ["It's magnetic in r²SCAN+rVV10 (3.8 μB over all atoms) but hardly or not at all in RPBE, so that may be r²SCAN's known excess of magnetism.", "In r²SCAN+rVV10 the program warned of: unconfirmed state.", "In RPBE the program warned of: unconfirmed state.", "In rev-vdW-DF2 the program warned of: unconfirmed state."]}}, {"leaves_as": "RhO₂(g)", "its_unpaired_electrons_in_r²SCAN+rVV10": 1, "energy_eV": {"r²SCAN+rVV10": 5.15, "RPBE": 2.7, "rev-vdW-DF2": 4.39}, "methods_on_the_sign": "they agree", "bonds_cut": {"Rh–O": 5, "Rh–Rh": 6}, "net_bonds_gained_by_the_rest": {"Rh–O": 2, "Rh–Rh": -2}, "its_ligands": "It had 2 of its 2 ligands already.", "atoms_tried": 2, "largest_move_of_the_rest_Å": 2.3, "doubts": ["Some of these results are doubtful; see the notes after them."], "notes_on_the_results": {"doubts": ["It's magnetic in r²SCAN+rVV10 (6.1 μB over all atoms) but hardly or not at all in RPBE, so that may be r²SCAN's known excess of magnetism."]}}], "from_the_starting_surface": [{"leaves_as": "Rh(g)", "its_unpaired_electrons_in_r²SCAN+rVV10": 3, "energy_eV": {"r²SCAN+rVV10": 6.48, "RPBE": 5.55, "rev-vdW-DF2": 6.83}, "methods_on_the_sign": "they agree", "bonds_cut": {"Rh–Rh": 8}, "atoms_tried": 1, "largest_move_of_the_rest_Å": 0.04, "doubts": ["Some of these results are doubtful; see the notes after them."], "notes_on_the_results": {"doubts": ["In r²SCAN+rVV10 the program warned of: unconfirmed nonmagnetic state."]}}]}, "the_modified_layer": {"about": "All in r²SCAN+rVV10, as means over each group. For the surface's own atoms, two numbers are the values before and after the modification. Bonds are judged by distance. A back bond joins two of the starting surface's atoms, other than H and terminal groups, and counts as broken once it's 25% longer or another atom has gone into it. ICOHP (more negative for a stronger covalent bond, and not a bond energy) and the bond order ICOBI come from our DFT code's own, still provisional projection, and compare only between bonds of the same elements. Bader's charges are left out where their basins are in doubt. Löwdin's depend on the projection, and show only trends.", "added_atoms": [{"atoms": "16 O, bonded to 3 Rh", "height_over_those_Å": 1.04, "Bader_charge_e": -0.72, "Löwdin_charge_e": -0.57, "O–Rh": {"length_Å": 1.974, "range_Å": [1.94, 2.04], "ICOHP_eV": -3.26, "ICOBI": 0.46}}], "lowest_and_highest_added_atom_over_the_starting_top_Å": [1.29, 1.39], "mean_distance_to_the_nearest_like_added_atom_Å": {"O": 2.68}, "the_surface's_atoms": [{"atoms": "16 Rh, bonded to 3 O of the added atoms", "rise_Å": 0.3, "Bader_charge_e": [-0.04, 0.77], "change_of_Löwdin_charge_e": 0.67, "back_bonds_an_atom": {"before": 8.0, "kept": 7.0, "broken": 1.0, "new": {"Rh": 1.0}}, "kept_back_bonds": {"to": "Rh", "length_Å": [2.654, 2.797], "ICOHP_eV": [-1.35, -0.9], "ICOBI": [0.269, 0.196]}}], "broken_back_bonds_in_the_cell": 16}, "levels_eV": {"work_function_before_and_after": {"r²SCAN+rVV10": [5.2, 6.71], "RPBE": [4.92, 6.24], "rev-vdW-DF2": [5.38, 6.67]}, "its_change": {"r²SCAN+rVV10": 1.51, "RPBE": 1.32, "rev-vdW-DF2": 1.29}}, "other_structures": {"others_that_r²SCAN+rVV10_relaxed_to_within_0.01_to_0.2_eV_a_cell": 0, "some_with_other_sites_or_bonds (which needn't be the next lowest)": [{"r²SCAN+rVV10_energy_above_this_one_eV_a_cell": 4.58, "added_atoms": "8 O bonded to 2 Rh; 8 O bonded to 3 Rh. Broken bonds of the surface's own: 0."}]}, "structure": {"about": "Relaxed in r²SCAN+rVV10, in Cartesian Å, and without its 32 deepest atoms.", "cell": [[10.714, 0.0, 0.0], [0.0, 10.714, 0.0], [0.0, 0.0, 27.0]], "added": ["O 0.00 3.19 10.90", "O 8.04 3.19 10.90", "O 2.68 3.19 10.90", "O 2.68 8.55 10.90", "O 5.36 8.55 10.90", "O 5.36 3.19 10.90", "O 8.04 8.55 10.90", "O 0.00 8.54 10.90", "O 9.38 5.75 10.80", "O 4.02 0.40 10.80", "O 6.70 0.40 10.80", "O 1.34 5.75 10.80", "O 6.70 5.75 10.80", "O 4.02 5.75 10.80", "O 1.34 0.40 10.80", "O 9.38 0.40 10.80"], "others": ["Rh 5.36 1.47 9.89", "Rh 8.04 6.83 9.89", "Rh 0.00 6.83 9.89", "Rh 2.68 1.47 9.89", "Rh 8.04 1.47 9.89", "Rh 2.68 6.83 9.89", "Rh 5.36 6.83 9.89", "Rh 0.00 1.47 9.89", "Rh 9.38 4.02 9.72", "Rh 1.34 4.02 9.72", "Rh 4.02 9.38 9.72", "Rh 6.70 9.38 9.72", "Rh 6.70 4.02 9.72", "Rh 4.02 4.02 9.72", "Rh 1.34 9.38 9.72", "Rh 9.38 9.38 9.72", "Rh 5.36 5.35 7.68", "Rh 0.00 10.70 7.68", "Rh 8.04 10.70 7.68", "Rh 2.68 5.35 7.68", "Rh 8.04 5.35 7.68", "Rh 2.68 10.70 7.68", "Rh 5.36 10.70 7.68", "Rh 10.71 5.35 7.68", "Rh 5.36 2.67 7.62", "Rh 5.36 8.03 7.62", "Rh 8.04 8.03 7.62", "Rh 8.04 2.67 7.62", "Rh 0.00 8.03 7.62", "Rh 2.68 2.67 7.62", "Rh 2.68 8.03 7.62", "Rh 0.00 2.67 7.62", "Rh 4.02 6.69 5.78", "Rh 4.02 9.37 5.78", "Rh 6.70 4.01 5.78", "Rh 6.70 6.69 5.78", "Rh 6.70 1.33 5.78", "Rh 9.38 1.33 5.78", "Rh 9.37 4.01 5.78", "Rh 9.37 6.69 5.78", "Rh 1.34 1.33 5.78", "Rh 1.34 4.01 5.78", "Rh 1.34 6.69 5.78", "Rh 4.02 4.01 5.78", "Rh 4.02 1.33 5.78", "Rh 6.70 9.37 5.78", "Rh 9.37 9.37 5.78", "Rh 1.34 9.37 5.78"]}, "notes_on_the_results": {"doubts": ["Of the starting surface: In r²SCAN+rVV10 the program warned of: unconfirmed nonmagnetic state."]}, "run_times": ["r²SCAN+rVV10 relaxation of the starting surface in our DFT code, with other functionals' single points (80 atoms): 3,024 s on 16 vCPUs (AMD EPYC).", "r²SCAN+rVV10 relaxations of a gas in our DFT code, with other functionals' single points, 6 runs (1 to 3 atoms): 29 to 2,638 s each on 8 vCPUs (AMD EPYC).", "relaxations with the treatment undone, on the learned potential PET-MAD-S (1.6): 14 s on 32 vCPUs (AMD EPYC).", "r²SCAN+rVV10 relaxations of the surfaces that products leave behind, in our DFT code, with other functionals' single points, 2 runs (79 to 95 atoms): 1,570 to 7,613 s each on 32 vCPUs (AMD EPYC).", "basin hopping on the learned potentials PET-MAD-XS and PET-MAD-S (1.6), 2 runs (96 atoms): 2,376 to 3,189 s each on 16 vCPUs (AMD EPYC).", "random changes to structures, with no calculation, 2 runs: 8 to 9 s each on 4 vCPUs (AMD EPYC).", "relaxations with a learned potential, and not DFT, 5 runs (96 atoms): 1 to 25 s each on one shared H100.", "r²SCAN+rVV10 relaxations of a coverage's candidates in our DFT code, with other functionals' single points, 2 runs (96 atoms): 3,785 to 20,581 s each on 32 vCPUs (AMD EPYC, Intel Xeon)."]}